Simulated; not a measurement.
{"molecule": "SnH3(SiMe3)", "what": "The cross section and rate for the ionisation of trihydrido(trimethylsilyl)tin by electrons, with its polarisability, in the gas", "formula": "C3H12SiSn", "ligands": {"SiMe3": "trimethylsilyl"}, "about": "Each species is calculated as one molecule in vacuum, in its lowest form found. Molecules are chosen to fill series, and some have never been made.", "series": ["The ions of MH3(SiMe3), in the gas", "The ions of Sn(SiMe3)X3, in the gas", "The ions of SnH3X, in the gas"], "method": {"structure": "The lowest form found of the neutral, a singlet, from starts that the learned potential OrbMol-v2 proposed. It was relaxed in ωB97X-D3(BJ), in PySCF.", "cross_section": "The binary-encounter-Bethe (BEB) model of Kim and Rudd (Phys. Rev. A 50, 3954), a formula with no fitted constant, on the binding and kinetic energies of Hartree–Fock orbitals from PySCF 2.15.1. Those are in def2-TZVP. The level with the largest share (94%) of the orbital that ωB97X-D3(BJ)'s ion lacks is moved to ωB97M-V's vertical ionisation energy, as is any that lies above that, and the others keep Hartree–Fock's energies, which are often too deep. The rates depend strongly on those levels, so they're rougher than the peak. It's the total over all the ions that a collision gives, but leaves out excitation followed by autoionisation. Orbitals of like energies are listed together. Atoms beyond Ne have that basis uncontracted, and SBKJC core potentials, after Huo and Kim (Chem. Phys. Lett. 319, 576). Ionisation from those cores is left out.", "on_G₀W₀'s_levels": "The same sum, on ωB97X-D3(BJ)'s orbitals in that basis, with their binding energies from PySCF's G₀W₀ (density-fitted, by analytic continuation), and with no level moved. Each estimates a band of the photoelectron spectrum, without spin–orbit coupling, though beyond about 20 eV a real band often breaks up into satellites. Levels that DFT puts deeper than 40 eV only keep DFT's energies, and are marked so. A level's make-up is Löwdin's, in the free atoms' orbitals.", "dipole_and_polarisability": "ωB97M-V without its VV10 term, in PySCF, with all electrons in x2c-TZVPPall and diffuse functions. The polarisability is the electronic part alone, from the dipole in small static fields."}, "checks_against_measurements": ["On 13 measured peak cross sections of main-group molecules (etchants, CO2 and halides of Si, Ga, Ge and Sn), BEB on Hartree–Fock's levels is off by a mean of 1.54 Å² (20.6%), and it misses the limits that were set beforehand (20% in values, 50% in their differences, and 85% of those with the right sign). Its mean signed error is -9.8%, and its largest is 3.71 Å². Its differences between related molecules are 38% off, and 10 of the 11 that are clearly not zero have the right sign. On those 13, BEB on G₀W₀'s levels is off by 22.7%, and misses the limits too. On 7 more (alcohols, oxides of nitrogen and C2H2), which are too few to judge, the two are off by 12.5% and 20.6%, or 16.1% and 19.5% with a rough value for SiMe4.", "The rates, and the cross sections away from the peak, aren't checked.", "On 240 measured photoelectron bands up to 20 eV, of 50 small closed-shell molecules with no metal (matched in order), G₀W₀ is off by a mean of 0.24 eV (1.6%) and at most 1.0 eV, which passes the limit of 3% that was set beforehand. On 58 measured first bands of closed shells, many with heavy atoms, G₀W₀ is off by a mean of 0.15 eV (1.3%) and at most 0.5 eV, which passes the limit of 3% that was set beforehand. Radicals' aren't checked.", "On 16 measured polarisabilities (of hydrides, halides, three metallocenes and OsO4), ωB97M-V is off by a mean of 0.31 Å³ (3.6%), which passes the limit of 6% that was set beforehand, as do its trends. It had no case like this one, so this counts as unchecked."], "vertical_ionisation_energy_eV": {"ωB97M-V": 9.14, "PBE0-D3(BJ)": 8.98, "r²SCAN-D4": 8.88, "B2GP-PLYP-D3(BJ)": 9.11, "CCSD(T)": 9.22}, "Hartree–Fock_orbitals_[binding_eV,kinetic_eV,electrons]": [[9.7, 16.3, 2, "moved to the ionisation energy"], [11.7, 16.4, 4], [12.1, 24.0, 4], [14.6, 26.7, 2], [14.9, 25.6, 4], [15.5, 23.3, 6], [16.6, 17.3, 2], [18.5, 10.5, 2], [25.3, 33.0, 4], [26.5, 28.1, 2], [305.0, 435.9, 6]], "BEB_cross_section_Å²": {"10 eV": 0.204, "12 eV": 0.764, "15 eV": 2.71, "20 eV": 6.96, "30 eV": 12.7, "50 eV": 16.6, "70 eV": 17.1, "100 eV": 16.1, "200 eV": 12.2, "500 eV": 6.9, "1000 eV": 4.12}, "its_peak": {"eV": 65, "Å²": 17.1}, "BEB_rate_coefficient_for_Maxwellian_electrons_m³_per_s": {"kT = 2 eV": {"value": 4.9e-16, "with_the_methods'_highest_and_lowest_ionisation_energies": [4.8e-16, 5.5e-16]}, "kT = 3 eV": {"value": 3.9e-15, "with_the_methods'_highest_and_lowest_ionisation_energies": [3.8e-15, 4.1e-15]}, "kT = 5 eV": {"value": 2.5e-14, "with_the_methods'_highest_and_lowest_ionisation_energies": [2.5e-14, 2.6e-14]}, "kT = 10 eV": {"value": 1.3e-13, "with_the_methods'_highest_and_lowest_ionisation_energies": [1.3e-13, 1.3e-13]}}, "on_G₀W₀'s_levels": {"G₀W₀_levels_[binding_eV,kinetic_eV,electrons,make-up]": [[9.4, 16.9, 2, "33% Sn 5p, 28% Si 3p"], [11.1, 20.8, 4, "37% H 1s, 34% C 2p"], [11.4, 20.5, 4, "35% H 1s, 35% C 2p"], [13.8, 27.3, 2, "58% C 2p, 39% H 1s"], [14.0, 26.0, 4, "59% C 2p, 37% H 1s"], [14.6, 23.6, 6, "57% C 2p, 34% H 1s"], [15.4, 17.9, 2, "44% C 2p, 22% H 1s"], [16.9, 10.0, 2, "42% Sn 5s, 27% H 1s"], [22.2, 33.9, 4, "52% C 2s, 37% H 1s"], [23.1, 28.0, 2, "48% C 2s, 32% H 1s"], [279.1, 435.5, 6, "99% C 1s", "DFT's"]], "BEB_cross_section_Å²": {"10 eV": 0.127, "12 eV": 0.946, "15 eV": 3.28, "20 eV": 8.12, "30 eV": 14.3, "50 eV": 18.4, "70 eV": 18.7, "100 eV": 17.6, "200 eV": 13.2, "500 eV": 7.42, "1000 eV": 4.42}, "its_peak": {"eV": 63, "Å²": 18.8}, "BEB_rate_coefficient_for_Maxwellian_electrons_m³_per_s": {"kT = 2 eV": 5.5e-16, "kT = 3 eV": 4.5e-15, "kT = 5 eV": 2.9e-14, "kT = 10 eV": 1.4e-13}, "agreement": "Its first level, at 9.40 eV, is 3% above ωB97M-V's vertical ionisation energy without its spin–orbit shift. Its peak is 10% above that on Hartree–Fock's levels, and its rate at kT = 3 eV is 15% above theirs."}, "in_ωB97M-V": {"dipole_moment_D": 1.9, "mean_polarisability_Å³": 16.6}, "atoms_in_ωB97X-D3(BJ)_Å": "Sn 0.000 0.000 0.000; H -1.505 -0.684 -0.442; H 0.636 -0.986 1.245; H 1.036 -0.190 -1.348; C -1.388 2.530 2.174; Si -0.218 2.426 0.712; C 1.472 3.075 1.200; C -0.897 3.426 -0.721; H -1.013 1.944 3.028; H -2.387 2.147 1.913; H -1.501 3.577 2.504; H 2.180 3.017 0.357; H 1.895 2.497 2.037; H 1.405 4.130 1.515; H -1.002 4.487 -0.436; H -1.888 3.059 -1.030; H -0.229 3.375 -1.595", "run_times": ["ωB97X-D3(BJ) relaxations of a neutral species, with its vibrations, and its single points in four functionals and with spin–orbit coupling, and its ions at that structure, its Hartree–Fock orbitals and its dipole in small fields, in PySCF (17 atoms): 338 s on 8 vCPUs (AMD EPYC).", "ωB97X-D3(BJ) single points of a neutral and its cation, with the neutral's Hartree–Fock orbitals and G0W0 levels, in PySCF (17 atoms): 77 s on 4 vCPUs (Intel Xeon)."]}